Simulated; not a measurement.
{"material": "amorphous SiO₂/largely crystalline HfO₂ with an oxide layer of 75% Na and 25% Dy", "family": "dipole layers between amorphous silica and largely crystalline hafnia", "design": {"dopant": "Na", "codopant": "Dy", "share": 25}, "added_cations_1e14_per_cm2": {"Dy": 1.81, "Na": 5.44}, "method": "Learned potentials made this structure. NEP89 quenched the two films, and PET-MAD relaxed them, and then, with every mass set to 25 u, melted the middle of the stack at 5000 K, held it at 3200 K for 4.5 ps, cooled it to 1400 K in 9 ps and then to 100 K, and relaxed it. r²SCAN in our DFT code at 500 eV (PAW, Γ point, dipole correction) then relaxed it for up to 12 steps, towards 0.12 eV/Å. Atoms tagged 0 stayed where the potentials put them, and those tagged 2 moved as one body. The undoped stacks' and crystalline oxides' values were calculated beforehand in our DFT code, with the same PAW files. A threshold shift is the vacuum step of a blank, which is the same stack with a layer of HfO₂, less this stack's. The learned potential is poor for open 4f shells, so it melted Y in place of Dy, and only the DFT relaxation tells the two apart. There Dy is trivalent, with its 4f electrons held in the core, so their levels are left out of the gap.", "check_against_measurements": "This method missed its check: for six elements, differences between mean shifts were 0.32 V off, where 0.25 was allowed and predicting no change gives 0.44. That supports a large change's direction, and not its size. The other quantities are unchecked. Measured with Dy alone, in other stacks: about −0.25 V from a 1 nm cap, of which an unknown share reached the interface (Van Elshocht et al., Journal of Vacuum Science and Technology B 27, 209, 2009). No measured shift was compared for Na.", "limits": "There is no silicon channel, gate metal or fixed charge, and the layer was put at the interface by hand. The potentials have no explicit long-range electrostatics. PET-MAD's energies favour large dipoles more than r²SCAN's do, so it probably exaggerates differences between layers. The slab's free faces can set its gap. The melt's height is fixed by an assumed volume for each oxide, which the added thickness mostly repeats.", "note": "This is one small glass. Its step scatters from glass to glass by 0.6 to 1.2 V, depending on the layer, so only the mean of many is a prediction. A state's shares are as our DFT code divides it among the atoms, and another division would give other shares.", "caution": "Some of these results are doubtful; see the notes after them.", "zero_of_the_shifts": "The blank only adds HfO₂ to HfO₂, which should shift nothing, yet its vacuum step lies 0.26 ± 0.05 V from that of the stack with no layer, for an unknown cause. So the zero of these shifts is unsure by about that much, and those from the blank were mostly more negative than the measured ones.", "threshold_shift_of_all_cells_V": {"mean": -1.34, "standard_error": 0.082, "cells": 127, "mean_from_the_stack_with_no_layer": -1.087}, "r2SCAN": {"vacuum_step_hafnia_less_silica_eV": 0.906, "slab_gap_eV": 2.976, "highest_filled_state_shares": {"O": 0.95, "Si": 0.0, "Hf": 0.05, "Na": 0.0, "Dy": 0.0}, "lowest_empty_state_shares": {"O": 0.61, "Si": 0.34, "Hf": 0.0, "Na": 0.05, "Dy": 0.0}, "threshold_shift_V": -2.696, "largest_force_left_eV_per_angstrom": 0.12, "dopants": {"Dy": {"effective_coordination_number": 5.34, "oxygen_bond_angstrom": 2.306, "share_of_its_oxygens_on_Si": 0.7, "share_of_its_oxygens_on_Hf": 0.5}, "Na": {"effective_coordination_number": 3.96, "oxygen_bond_angstrom": 2.359, "share_of_its_oxygens_on_Si": 0.58, "share_of_its_oxygens_on_Hf": 0.62}}, "Si_O_Si_bridges": 41, "oxygens_on_one_Si": 14, "O_O_bonds": 0}, "structure_from_the_learned_potentials": {"cell_angstrom": [10.5, 10.5, 28.0], "elements": "O O Si O Si O Si O O O O Si O Si O O Si O O O O O O Si O O O O Si O O O Si Si Si O O Si O O Si O Si O O Si Si O O Si O Si Si O Si Si O O O O O O O O O O O Si O O Si Si Hf O O Hf O Hf Hf O O O O O O Hf O Hf O O O O O Hf Hf O Hf Hf O O Hf Hf O O Hf Hf Hf O O Hf O Hf O O O O O O Hf Hf O O O Hf O Hf O O O O O O O O O O O O Hf O O O Hf Hf O Na Na O O Na O Na Na Dy O Dy Na O", "tags": "11100011000100101010111111001111011110100100110001010000101110011011010122222211221222221121222212211121121121211122221212121121112111112112112111111111111111", "positions_angstrom": [[7.43, 3.059, 10.436], [2.979, 5.309, 9.992], [9.092, 5.65, 11.392], [10.055, 2.446, 8.814], [4.059, 4.326, 5.864], [10.076, 6.903, 7.656], [1.391, 5.767, 10.104], [8.653, 1.481, 12.165], [9.13, 8.247, 5.778], [6.52, 6.773, 7.619], [8.006, 0.011, 5.71], [5.322, 8.126, 11.414], [5.602, 4.932, 5.798], [1.937, 6.441, 5.556], [1.409, 7.337, 9.586], [5.473, 0.71, 6.447], [7.824, 8.018, 16.207], [7.048, 4.171, 7.851], [6.698, 9.034, 11.742], [9.766, 10.467, 7.562], [9.139, 0.357, 9.99], [4.087, 9.022, 11.926], [3.672, 0.563, 10.324], [3.28, 1.699, 9.318], [5.539, 5.029, 9.617], [8.48, 6.982, 12.04], [3.003, 5.303, 5.018], [2.064, 6.485, 7.182], [9.732, 0.35, 11.501], [4.722, 5.559, 14.936], [1.923, 2.412, 9.848], [0.243, 5.838, 11.298], [3.913, 1.186, 6.291], [8.135, 8.399, 11.336], [7.059, 4.378, 9.474], [5.34, 6.854, 12.352], [8.504, 4.427, 12.357], [9.46, 9.825, 6.072], [8.284, 5.373, 9.964], [7.665, 1.368, 7.904], [1.809, 9.397, 5.814], [8.07, 8.086, 9.711], [6.841, 5.403, 6.796], [6.835, 9.361, 7.823], [0.759, 0.507, 11.809], [0.555, 3.178, 9.746], [6.793, 7.977, 8.678], [0.389, 10.054, 5.288], [3.007, 0.001, 5.581], [6.163, 5.792, 15.684], [3.948, 2.685, 5.572], [4.061, 4.512, 8.995], [1.074, 7.456, 8.017], [0.328, 6.162, 5.251], [9.141, 1.09, 8.578], [9.542, 6.713, 6.129], [6.022, 5.896, 17.249], [3.537, 4.511, 7.345], [4.319, 2.955, 9.344], [9.209, 9.398, 12.013], [0.724, 4.666, 9.134], [3.166, 1.264, 7.736], [1.465, 8.93, 7.377], [10.228, 3.199, 11.13], [5.464, 7.994, 9.726], [2.218, 7.992, 5.052], [4.576, 1.284, 13.296], [8.679, 2.99, 11.582], [8.254, 5.712, 6.016], [1.412, 0.534, 14.946], [6.946, 0.243, 6.953], [5.336, 1.293, 14.752], [9.796, 8.787, 22.544], [2.793, 2.29, 20.976], [8.041, 4.694, 22.971], [8.045, 0.88, 21.456], [9.791, 2.292, 20.973], [4.544, 0.88, 21.459], [3.336, 3.954, 15.746], [8.172, 1.378, 19.289], [2.793, 7.538, 20.959], [1.044, 9.932, 22.976], [4.848, 8.689, 18.969], [8.047, 9.936, 22.977], [9.795, 5.01, 21.156], [6.295, 8.789, 22.548], [6.293, 10.264, 21.167], [1.046, 6.125, 21.439], [4.188, 3.415, 18.614], [2.874, 0.061, 17.5], [4.541, 9.935, 22.982], [7.233, 4.754, 15.054], [9.8, 7.538, 20.956], [2.795, 3.543, 22.557], [6.294, 3.546, 22.552], [8.042, 2.25, 22.928], [2.732, 1.856, 18.703], [9.793, 3.544, 22.555], [9.796, 10.264, 21.16], [8.912, 6.973, 16.778], [1.964, 9.336, 16.084], [8.092, 3.159, 15.828], [4.546, 2.248, 22.932], [0.934, 1.039, 19.308], [6.106, 7.131, 18.835], [1.044, 0.879, 21.455], [8.275, 10.451, 17.671], [1.338, 3.543, 19.104], [1.044, 7.489, 22.915], [9.832, 7.398, 18.643], [1.045, 4.688, 22.972], [10.068, 2.457, 18.759], [4.428, 6.069, 19.382], [2.225, 2.588, 16.89], [6.294, 5.011, 21.151], [8.047, 7.496, 22.91], [6.29, 2.291, 20.972], [2.796, 5.008, 21.158], [2.715, 5.041, 18.836], [8.045, 6.129, 21.437], [6.827, 8.574, 17.422], [4.546, 4.692, 22.973], [9.123, 9.18, 18.831], [2.794, 8.786, 22.547], [9.758, 1.169, 17.096], [4.811, 9.884, 17.463], [1.04, 2.245, 22.929], [3.756, 8.39, 16.403], [6.92, 1.75, 14.802], [7.247, 3.318, 17.63], [6.296, 7.541, 20.958], [0.807, 8.251, 17.246], [4.636, 2.441, 15.676], [1.064, 6.302, 19.281], [1.801, 3.67, 14.601], [8.051, 6.491, 19.325], [4.548, 7.495, 22.91], [6.368, 0.741, 17.561], [6.072, 2.341, 18.817], [2.794, 10.263, 21.163], [2.484, 8.8, 14.144], [4.518, 0.943, 19.291], [4.545, 6.127, 21.438], [0.651, 2.287, 15.575], [6.735, 7.309, 15.15], [8.594, 0.374, 14.187], [0.391, 5.686, 16.218], [9.932, 3.616, 16.957], [5.16, 10.226, 15.273], [6.101, 4.906, 12.955], [9.498, 2.538, 14.538], [3.223, 9.032, 9.63], [2.51, 8.599, 19.094], [4.486, 8.039, 14.343], [2.6, 5.376, 16.933], [2.675, 0.113, 12.851], [5.716, 0.822, 11.399], [8.474, 9.429, 15.789]]}, "structure_after_r2SCAN": {"cell_angstrom": [10.5, 10.5, 28.0], "elements": "O O Si O Si O Si O O O O Si O Si O O Si O O O O O O Si O O O O Si O O O Si Si Si O O Si O O Si O Si O O Si Si O O Si O Si Si O Si Si O O O O O O O O O O O Si O O Si Si Hf O O Hf O Hf Hf O O O O O O Hf O Hf O O O O O Hf Hf O Hf Hf O O Hf Hf O O Hf Hf Hf O O Hf O Hf O O O O O O Hf Hf O O O Hf O Hf O O O O O O O O O O O O Hf O O O Hf Hf O Na Na O O Na O Na Na Dy O Dy Na O", "tags": "11100011000100101010111111001111011110100100110001010000101110011011010122222211221222221121222212211121121121211122221212121121112111112112112111111111111111", "positions_angstrom": [[7.445, 3.074, 10.466], [2.986, 5.308, 9.996], [9.093, 5.617, 11.395], [10.055, 2.446, 8.814], [4.059, 4.326, 5.864], [10.076, 6.903, 7.656], [1.39, 5.739, 10.117], [8.578, 1.388, 12.061], [9.13, 8.247, 5.778], [6.52, 6.773, 7.619], [8.006, 0.011, 5.71], [5.258, 8.043, 11.36], [5.602, 4.932, 5.798], [1.937, 6.441, 5.556], [1.405, 7.308, 9.575], [5.473, 0.71, 6.447], [7.427, 7.659, 15.944], [7.048, 4.171, 7.851], [6.638, 8.908, 11.759], [9.766, 10.467, 7.562], [9.099, 0.269, 9.926], [4.032, 8.948, 11.89], [3.752, 0.514, 10.243], [3.3, 1.682, 9.32], [5.549, 5.014, 9.61], [8.483, 6.942, 12.044], [3.003, 5.303, 5.018], [2.064, 6.485, 7.182], [9.676, 0.289, 11.437], [4.365, 5.207, 14.625], [1.927, 2.354, 9.859], [0.25, 5.814, 11.306], [3.913, 1.186, 6.291], [8.093, 8.337, 11.347], [7.08, 4.368, 9.486], [5.188, 6.696, 12.175], [8.522, 4.418, 12.362], [9.46, 9.825, 6.072], [8.307, 5.37, 9.946], [7.665, 1.368, 7.904], [1.809, 9.397, 5.814], [8.052, 8.058, 9.714], [6.841, 5.403, 6.796], [6.835, 9.361, 7.823], [0.718, 0.447, 11.658], [0.56, 3.124, 9.793], [6.793, 7.977, 8.678], [0.389, 10.054, 5.288], [3.007, 0.001, 5.581], [5.796, 5.423, 15.409], [3.948, 2.685, 5.572], [4.067, 4.511, 9.005], [1.074, 7.456, 8.017], [0.328, 6.162, 5.251], [9.141, 1.09, 8.578], [9.542, 6.713, 6.129], [5.578, 5.504, 16.968], [3.537, 4.511, 7.345], [4.309, 2.956, 9.339], [9.162, 9.353, 11.989], [0.737, 4.613, 9.167], [3.166, 1.264, 7.736], [1.465, 8.93, 7.377], [10.239, 3.13, 11.175], [5.436, 7.996, 9.671], [2.218, 7.992, 5.052], [4.32, 1.296, 13.244], [8.688, 2.951, 11.659], [8.254, 5.712, 6.016], [0.987, 0.256, 14.719], [6.946, 0.243, 6.953], [5.098, 1.077, 14.671], [9.329, 8.425, 22.239], [2.326, 1.928, 20.67], [7.574, 4.332, 22.665], [7.578, 0.518, 21.15], [9.324, 1.93, 20.667], [4.076, 0.518, 21.153], [3.09, 3.629, 15.524], [7.73, 0.913, 19.028], [2.326, 7.176, 20.654], [0.577, 9.57, 22.671], [4.408, 8.353, 18.706], [7.58, 9.574, 22.671], [9.328, 4.649, 20.851], [5.828, 8.427, 22.243], [5.826, 9.903, 20.861], [0.579, 5.764, 21.133], [3.76, 3.09, 18.371], [2.4, -0.302, 17.252], [4.074, 9.574, 22.676], [6.843, 4.344, 14.834], [9.332, 7.176, 20.651], [2.328, 3.181, 22.252], [5.827, 3.185, 22.247], [7.575, 1.888, 22.622], [2.264, 1.507, 18.44], [9.326, 3.182, 22.249], [9.329, 9.903, 20.855], [8.489, 6.588, 16.502], [1.559, 8.994, 15.811], [7.837, 2.83, 15.675], [4.079, 1.886, 22.627], [0.423, 0.712, 18.951], [5.64, 6.78, 18.543], [0.577, 0.517, 21.149], [7.834, 10.111, 17.383], [0.892, 3.181, 18.81], [0.577, 7.128, 22.609], [9.368, 7.009, 18.377], [0.578, 4.326, 22.667], [9.569, 2.149, 18.486], [3.962, 5.735, 19.072], [1.922, 2.256, 16.599], [5.827, 4.65, 20.845], [7.58, 7.134, 22.604], [5.822, 1.929, 20.666], [2.329, 4.646, 20.853], [2.263, 4.681, 18.55], [7.578, 5.767, 21.131], [6.41, 8.223, 17.144], [4.079, 4.33, 22.667], [8.796, 8.832, 18.449], [2.327, 8.425, 22.241], [9.147, 0.966, 16.702], [4.364, 9.586, 17.251], [0.573, 1.883, 22.624], [3.365, 8.073, 16.152], [6.711, 1.361, 14.663], [7.099, 2.976, 17.563], [5.829, 7.179, 20.652], [0.418, 7.824, 16.86], [4.521, 2.2, 15.719], [0.617, 5.948, 18.959], [1.662, 3.263, 14.254], [7.59, 6.142, 19.02], [4.081, 7.133, 22.604], [5.938, 0.416, 17.286], [5.637, 2.036, 18.512], [2.327, 9.901, 20.858], [2.169, 8.559, 13.869], [4.078, 0.605, 18.978], [4.078, 5.765, 21.132], [0.366, 2.101, 15.278], [6.349, 6.937, 14.892], [8.508, 0.115, 14.094], [0.076, 5.55, 15.941], [9.685, 3.332, 16.677], [4.706, 9.999, 15.022], [5.678, 4.622, 12.694], [9.223, 2.491, 14.236], [3.183, 9.021, 9.643], [2.088, 8.113, 18.732], [4.169, 7.786, 14.135], [2.231, 5.017, 16.631], [2.488, 0.007, 12.889], [5.609, 0.639, 11.525], [8.062, 9.057, 15.492]]}, "notes_on_the_results": {"known_limit": "Where our DFT code holds a lanthanide's 4f shell in the core, it uses pslibrary's PAW files with an added f projector. That projector was set by agreement with VASP, so a repeat in VASP isn't wholly independent. "}, "run_times": ["melt and quench of 2 cells with the learned potential PET-MAD, 64 runs (158 atoms): 2,603 to 5,170 s each on 4 vCPUs (AMD EPYC, Intel Xeon).", "r²SCAN relaxation in our DFT code, 127 runs (158 atoms): 119 to 779 s each on 16 vCPUs (AMD EPYC, Intel Xeon).", "HSE06 single point in our DFT code, 4 runs (158 atoms): 431 to 1,361 s each on 16 vCPUs (AMD EPYC, Intel Xeon)."]}